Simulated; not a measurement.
{"material": "Al0.67Sc0.33N with B on 16.7% of the cation sites, as a (0001) film at -2% biaxial strain", "series": ["Wurtzites with 8 B on cation sites, in a cell of 48 formula units, as a film at -2% strain: the host changes", "Al0.67Sc0.33N with n B on cation sites, in a cell of 48 formula units, as a film at -2% strain: the number n changes", "Al0.67Sc0.33N with 8 B on cation sites, in a cell of 48 formula units, as a film: the strain changes", "Al0.67Sc0.33N with 8 X on cation sites, in a cell of 48 formula units, as a film at -2% strain: the element X changes"], "method": "Plane-wave PAW DFT in our DFT code, with static nuclei, in a neutral periodic cell of 48 formula units, Al24Sc16B8N48. Structures were searched with the learned potential PET-MAD, which also proposed the steps, and relaxed on r²SCAN+rVV10's forces at the k-point (¼, ¼, ¼). Values in r²SCAN, PBEsol and LDA are each relaxed again in that functional, on its own lattice, and HSE06's are single points on the r²SCAN+rVV10 structures. Energies, gaps and charges are taken on four k-points that include Γ, after a search for lower electronic states, which also tries spin in the main method, and in the others if the gap is narrow. A gap is between the last filled and the first empty level there, a defect's included. The smooth cutoff is centred at 570 eV, or 510 eV in HSE06. The film is a bulk cell with no surfaces, whose plane is held at this strain from the same composition's stress-free wurtzite phase (positive is tensile). Its height is free. The cations are in one fixed quasi-random arrangement. Coordinations are Hoppe's effective ones, with their weighted bond lengths. The layered structure is the wurtzite's own cell, relaxed with each column's mean buckling held at zero, so it needn't be a minimum. Two cells' levels are lined up by the mean electrostatic potential at their N atoms. There is no vibrational, surface or interface energy.", "known_errors": ["The checks against measurements give mean differences, for r²SCAN+rVV10 unless another method is named. Our marks were set beforehand. A value's is in brackets, and changes between compositions or stresses have to be within 50% of their size, with 80% going the right way.", "The lattice constant a, against AlScN and GaScN films: 0.8% off on 13 values (mark 1%); the changes are 31% off; 9 of 9 go the right way. This met our marks.", "The ratio c/a, against AlScN, AlBN, GaScN and ZnMgO films: 0.9% off on 20 values (mark 1.5%); the changes are 33% off; 12 of 12 go the right way. This met our marks.", "The HSE06 gap, against AlScN, AlBN, AlYN and ZnMgO films: 12% off on 13 values (mark 10%); the changes are 39% off; 7 of 8 go the right way. This missed our marks.", "The dopant's share past which rock salt is lower than wurtzite, against where it first appears in films: 33% off on 4 values (mark 25%). This missed our marks. It's 49% against 35 to 40% in AlScN, 37% against 58% in ZnMgO, and 19% against 30% in AlCrN.", "Other dopants weren't checked, nor the effects of vacancies or strain.", "VASP's r²SCAN+rVV10 differs by 1% on 7 energies (of 339 meV per formula unit on average).", "In undoped crystals, on 33 energies (of 350 meV per formula unit on average), the differences from the RPA are 3% for r²SCAN+rVV10, 5% for r²SCAN, 9% for PBEsol, 6% for LDA and 4% for HSE06.", "A doped cell's stress-free phases are searched twice, the second time harder. So a lower form may remain.", "Another quasi-random arrangement of the dopants changed 36 energies between phases by 5% on average, and 27 meV per formula unit at most."], "energy_over_the_wurtzite_phase_meV_per_formula_unit": {"layered hexagonal (held flat)": {"r²SCAN+rVV10": 236.1, "r²SCAN": 236.8, "PBEsol": 221.8, "LDA": 226.3, "HSE06": 236.3, "methods_agree_on_the_sign": "yes"}}, "lowest_of_these": {"r²SCAN+rVV10": "wurtzite", "r²SCAN": "wurtzite", "PBEsol": "wurtzite", "LDA": "wurtzite", "HSE06": "wurtzite"}, "changes": {"from": "Al0.67Sc0.33N with B on 16.7% of the cation sites, as a (0001) film at 0% biaxial strain", "the layered hexagonal (held flat) phase's energy over the wurtzite phase's, in meV per formula unit": {"r²SCAN+rVV10": 29.3, "r²SCAN": 28.3, "PBEsol": 29.2, "LDA": 45.1, "HSE06": 26.6, "methods_agree_on_the_sign": "yes"}, "the wurtzite phase's gap, in eV": {"r²SCAN+rVV10": 0.0, "r²SCAN": 0.0, "PBEsol": 0.05, "LDA": 0.05, "HSE06": -0.01, "methods_agree_on_the_sign": "too close to tell"}, "the wurtzite phase's last filled and first empty levels, in eV": {"HSE06": [0.1, 0.08]}}, "phases": {"wurtzite": {"search": "PET-MAD relaxed 17 starts, of which 17 kept this phase, and r²SCAN+rVV10 refined 1.", "r²SCAN+rVV10": {"a_A": 3.154, "c_A": 4.955, "c_over_a": 1.571, "mean_u": 0.3994, "least_and_most_buckling_of_a_column_A": [-0.13, 0.8], "volume_per_cation_site_A3": 21.34, "by_element": {"Al": {"coordination": 4.0, "bond_A": 1.884, "bader_charge_e": 2.5}, "Sc": {"coordination": 4.0, "bond_A": 2.074, "bader_charge_e": 1.88}, "B": {"coordination": 3.2, "bond_A": 1.533, "bader_charge_e": 2.24}, "N": {"coordination": 2.8, "bond_A": 1.773, "bader_charge_e": -2.25}}, "mean_stress_in_the_plane_GPa": -6.3}, "r²SCAN": {"a_A": 3.156, "c_A": 4.97}, "PBEsol": {"a_A": 3.158, "c_A": 4.934}, "LDA": {"a_A": 3.135, "c_A": 4.884}, "gap_eV": {"r²SCAN+rVV10": 2.53, "r²SCAN": 2.51, "PBEsol": 2.27, "LDA": 2.25, "HSE06": 3.38}}, "layered hexagonal (held flat)": {"r²SCAN+rVV10": {"a_A": 3.154, "c_A": 4.886, "c_over_a": 1.549, "mean_u": 0.5, "least_and_most_buckling_of_a_column_A": [0.0, 0.0], "volume_per_cation_site_A3": 21.04, "by_element": {"Al": {"coordination": 3.5, "bond_A": 1.848, "bader_charge_e": 2.5}, "Sc": {"coordination": 4.0, "bond_A": 2.054, "bader_charge_e": 1.87}, "B": {"coordination": 2.8, "bond_A": 1.472, "bader_charge_e": 2.25}, "N": {"coordination": 2.5, "bond_A": 1.718, "bader_charge_e": -2.25}}, "mean_stress_in_the_plane_GPa": -14.2}, "r²SCAN": {"a_A": 3.156, "c_A": 4.929}, "PBEsol": {"a_A": 3.158, "c_A": 4.828}, "LDA": {"a_A": 3.135, "c_A": 4.76}, "gap_eV": {"r²SCAN+rVV10": 2.24, "r²SCAN": 2.29, "PBEsol": 1.82, "LDA": 1.75, "HSE06": 3.05}, "last_filled_and_first_empty_levels'_shifts_from_the_wurtzite_phase_eV": {"HSE06": [0.29, -0.04]}}}, "r²SCAN+rVV10_structure_of_the_wurtzite_phase": {"cell_A": [[9.461, 0.0, 0.0], [0.0, 10.925, 0.0], [0.0, 0.0, 9.909]], "fractional_positions": {"Al": "0.0003 0.0151 0.0003; 0.1725 0.2461 0.0087; 0.0045 0.1701 0.2587; 0.9937 0.0217 0.5119; 0.9897 0.1900 0.7527; 0.1575 0.9280 0.2590; 0.9862 0.4929 0.5212; 0.9950 0.6648 0.7244; 0.1646 0.9274 0.7543; 0.3387 0.1681 0.2752; 0.5166 0.4128 0.2528; 0.5166 0.2511 0.5011; 0.3447 0.5024 0.0238; 0.5129 0.7384 0.9966; 0.5286 0.9174 0.2676; 0.5258 0.7432 0.5213; 0.5145 0.9022 0.7458; 0.8267 0.2498 0.9969; 0.6765 0.1663 0.2664; 0.8280 0.2618 0.5090; 0.6708 0.1610 0.7382; 0.8445 0.9251 0.2722; 0.6804 0.4977 0.5177; 0.8415 0.9156 0.7385", "Sc": "0.1552 0.4215 0.2214; 0.0005 0.4859 0.9361; 0.1525 0.7542 0.0060; 0.1389 0.7562 0.4860; 0.3450 0.0013 0.0018; 0.5033 0.2545 0.9947; 0.3494 0.9902 0.4870; 0.3210 0.1728 0.7110; 0.4970 0.4271 0.7467; 0.3462 0.6859 0.2478; 0.3271 0.4918 0.4728; 0.3205 0.6625 0.7495; 0.6797 0.9941 0.0031; 0.8375 0.4253 0.2401; 0.8309 0.7431 0.9843; 0.6983 0.6656 0.2615", "B": "0.1072 0.2814 0.5121; 0.1577 0.4186 0.6957; 0.9968 0.6858 0.2122; 0.6878 0.9631 0.5203; 0.7787 0.4025 0.7760; 0.6534 0.4990 0.9935; 0.8150 0.6972 0.5570; 0.6695 0.6515 0.7692", "N": "0.9990 0.0095 0.1945; 0.1748 0.2292 0.1973; 0.0049 0.1893 0.4550; 0.1324 0.4003 0.4415; 0.0028 0.0215 0.6990; 0.1339 0.2821 0.6625; 0.0007 0.1845 0.9406; 0.1838 0.4133 0.0010; 0.9883 0.5534 0.1898; 0.1373 0.7533 0.2270; 0.9566 0.6592 0.5208; 0.1439 0.9358 0.4441; 0.0298 0.4906 0.7139; 0.1522 0.7667 0.7004; 0.0005 0.6642 0.9138; 0.1602 0.9320 0.9455; 0.3468 0.9899 0.2299; 0.5057 0.2456 0.2077; 0.3475 0.1740 0.4647; 0.5240 0.4192 0.4485; 0.3442 0.9812 0.6984; 0.5138 0.2511 0.6939; 0.3241 0.1734 0.9260; 0.5091 0.4380 0.9546; 0.3501 0.5003 0.2250; 0.5338 0.7630 0.1865; 0.3490 0.6848 0.4602; 0.5543 0.9060 0.4605; 0.2970 0.4770 0.6856; 0.5297 0.7209 0.7104; 0.3381 0.6649 0.9722; 0.5137 0.8967 0.9319; 0.6811 0.0041 0.2090; 0.8403 0.2442 0.1860; 0.6785 0.1758 0.4509; 0.8320 0.4203 0.4478; 0.6752 0.9923 0.6751; 0.8205 0.2782 0.7050; 0.6766 0.1623 0.9272; 0.7858 0.4118 0.9269; 0.6606 0.5001 0.1575; 0.8699 0.7646 0.1975; 0.6916 0.6632 0.4735; 0.8275 0.9425 0.4617; 0.6978 0.5040 0.7064; 0.8050 0.7346 0.7059; 0.6593 0.6353 0.9271; 0.8557 0.9207 0.9262"}}, "run_times": ["one phase's search with PET-MAD, and its r²SCAN+rVV10 relaxations in our DFT code, 2 runs (96 atoms): 191 to 359 s each on 8 vCPUs (AMD EPYC).", "one phase's r²SCAN+rVV10 relaxations in our DFT code as a clamped film, with starts and steps from PET-MAD (96 atoms): 185 s on 8 vCPUs (AMD EPYC).", "one route's r²SCAN+rVV10 relaxations and elastic bands in our DFT code, with starts and steps from PET-MAD (96 atoms): 715 s on 8 vCPUs (AMD EPYC).", "r²SCAN+rVV10 single points in our DFT code, with a search for lower electronic states and Bader charges (96 atoms): 373 s on 8 vCPUs (AMD EPYC).", "the phases, bands and saddle relaxed again in r²SCAN, in our DFT code, with steps from PET-MAD (96 atoms): 547 s on 8 vCPUs (AMD EPYC).", "r²SCAN single points in our DFT code, with a search for lower electronic states (96 atoms): 183 s on 8 vCPUs (AMD EPYC).", "the phases, bands and saddle relaxed again in PBEsol, in our DFT code, with steps from PET-MAD (96 atoms): 520 s on 8 vCPUs (AMD EPYC).", "PBEsol single points in our DFT code, with a search for lower electronic states (96 atoms): 78 s on 8 vCPUs (Intel Xeon).", "the phases, bands and saddle relaxed again in LDA, in our DFT code, with steps from PET-MAD (96 atoms): 659 s on 8 vCPUs (AMD EPYC).", "LDA single points in our DFT code, with a search for lower electronic states (96 atoms): 41 s on 8 vCPUs (AMD EPYC).", "HSE06 single points in our DFT code, with a search for lower electronic states (96 atoms): 1,341 s on 16 vCPUs (Intel Xeon)."]}